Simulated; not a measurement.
{"formula": "La2RhAgC", "space_group": "P4/mmm", "property": "relaxed structure and formation energy", "method": {"name": "r²SCAN", "program": "dft", "known_error": "On alloys and other crystals with few anions or none in our tests, it missed measured formation enthalpies by 0.05 eV per atom and volumes by 1.5% on average. Its competing phases and elements may have used any of our builds. Put on one zero, their energies agreed within 0.13 meV per atom in nine of ten, but about one magnetic run in fifty ended in another state."}, "notes": ["A learned potential took the relaxation's first steps, and DFT finished it. No distortion of lower symmetry was looked for, except any that an order of spins or orbitals brings, so the crystal may be unstable against one.", "The hull is built from a list of measured and predicted phases of these elements, in the same method. Most of those were relaxed by a learned potential and then loosely by DFT, which in a few left the potential's cell as it was.", "In our tests the cohesive energies of 22 transition metals missed by 0.4 eV per atom on average, and a compound carries its elements' errors in proportion.", "The states at the Fermi level are averaged over about 0.1 eV.", "Our list of phases has no other structure of this formula, so none was compared."], "structure": {"cell": {"a": 5.375, "c": 3.88}, "sites": [["La", "2e", 0, 0.5, 0.5], ["Rh", "1a", 0, 0, 0], ["Ag", "1c", 0.5, 0.5, 0], ["C", "1b", 0, 0, 0.5]], "relaxed_in": "r²SCAN", "before_relaxation": {"source": "a calculated one from the Alexandria database", "space_group": "P4/mmm", "cell": {"a": 5.368, "c": 3.924}, "sites": [["La", "2e", 0, 0.5, 0.5], ["Rh", "1a", 0, 0, 0], ["Ag", "1c", 0.5, 0.5, 0], ["C", "1b", 0, 0, 0.5]]}}, "values": {"formation_energy_eV_per_atom": -0.424, "energy_above_hull_meV_per_atom": 87, "cohesive_energy_eV_per_atom": 5.18, "band_gap_eV": 0.0, "states_at_fermi_level_per_eV_per_atom": 0.38, "unenhanced_sommerfeld_coefficient_mJ_per_K2_per_mol_of_atoms": 0.91, "density_g_per_cm3": 7.42, "volume_Å3_per_atom": 22.42, "magnetic_order": "none", "dimensions_of_bonding": 3, "is_polar": false, "nearest_neighbours_Å": {"Rh–C": 1.94, "La–C": 2.69, "La–Ag": 3.31}, "neighbours": {"La": "2 C at 2.69 Å (180° apart), 4 Rh at 3.31 Å, 4 Ag at 3.31 Å and 6 La (4 at 3.80 and 2 at 3.88 Å)", "Rh": "2 C at 1.94 Å (180° apart) and 8 La at 3.31 Å", "Ag": "8 La at 3.31 Å", "C": "2 Rh at 1.94 Å (180° apart) and 4 La at 2.69 Å [CRh₂La₄ octahedron]"}, "shortest_distances_of_other_pairs_Å": {"Rh–Ag": 3.8, "Rh–Rh": 3.88, "Ag–Ag": 3.88}, "lowest_mixture_of_other_formulas": [{"formula": "LaRh", "space_group": "P6_3/mmc", "share_of_atoms": 0.4, "formation_energy_eV_per_atom": -0.812, "structure_is_from": "Alexandria"}, {"formula": "LaAg2", "space_group": "Imma", "share_of_atoms": 0.3, "formation_energy_eV_per_atom": -0.3, "structure_is_from": "the Materials Project"}, {"formula": "LaC2", "space_group": "I4/mmm", "share_of_atoms": 0.3, "formation_energy_eV_per_atom": -0.322, "structure_is_from": "the Materials Project"}], "energy_above_that_mixture_meV_per_atom": 87}, "notes_on_the_results": {"notes": ["The formation energy is relative to double hcp La, fcc Rh, fcc Ag and graphite.", "No lower state came from starting with parallel spins."]}, "run_times": {"relaxation_and_ground_state": ["The learned potential PET-MAD, first guess at the structure, which DFT may not use (5 atoms): 12 s on 4 vCPUs (Intel Xeon).", "r²SCAN single point, 5 runs (5 atoms): from 7 s to 13 s (both of those: 300 k-points, spin-polarised, light settings) on 4 vCPUs (AMD EPYC), summing to 45 s.", "r²SCAN relaxation (5 atoms, 320 k-points, 4 steps): 11 s on 4 vCPUs (AMD EPYC).", "r²SCAN single point with band energies (5 atoms, 350 k-points, bands at 198 k-points): 16 s on 4 vCPUs (AMD EPYC).", "Together these used 5.6 vCPU-minutes."]}}